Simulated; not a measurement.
{"formula": "K3La2AcTe6", "space_group": "C2/m", "property": "refractive index and optical absorption", "method": {"name": "r²SCAN+rVV10 by independent particles, moved to HSE06's gap, without excitons, local fields, phonons or spin–orbit coupling", "program": "dft", "known_error": "In our tests on 54 crystals with direct gaps over 1.2 eV, it missed the refractive index measured below the gap by 3% on average, while Abbe numbers were about a quarter too high, and absorption near the edge was often only half the measured."}, "notes": ["If p, d or f levels of Te form a band edge, spin–orbit coupling mixes them, which can brighten a weak or forbidden transition, though not one that parity forbids, and can shrink the spread between polarisations. r²SCAN+rVV10 misplaces the f levels of La, so the transitions from or to them are unreliable.", "The onsets share the error of HSE06's gap. In our tests on 150 semiconductors to which it gave 1 to 4 eV, HSE06 missed the measured gap by 0.3 eV on average, and was up to about 1 eV too narrow in ionic ones.", "Coordinates of k are in the reciprocal axes of the conventional cell.", "The remaining notes are on the crystal's structure and ground state.", "The gap in r²SCAN+rVV10 is typically 20 to 30% too narrow, by our tests.", "With spin–orbit coupling a gap in r²SCAN+rVV10 is usually too narrow, so it needn't be nearer the real one than the gap without."], "caution": "Some of these results are doubtful; see the notes after them.", "structure": {"cell": {"a": 8.194, "b": 14.192, "c": 8.533, "beta": 108.68}, "sites": [["K", "2a", 0, 0, 0], ["K", "4g", 0, 0.3351, 0], ["La", "4h", 0, 0.1669, 0.5], ["Ac", "2d", 0, 0.5, 0.5], ["Te", "4i", 0.2337, 0, 0.7227], ["Te", "8j", 0.2447, 0.3298, 0.7231]], "relaxed_in": "r²SCAN+rVV10", "starting_structure": "a calculated one from the Alexandria database"}, "values": {"refractive_index_at_long_wavelengths": 2.41, "electronic_permittivity": 5.8, "refractive_index_at_589_nm": 2.67, "refractive_index_at_589_nm_by_polarisation": {"perpendicular to the ab plane": 2.51, "along b": 2.74, "along a": 2.74}, "birefringence_at_long_wavelengths": 0.143, "birefringence_at_589_nm": 0.231, "abbe_number": null, "onset_of_direct_absorption_at_1_per_μm_eV": 2.81, "onset_above_band_gap_eV": 0.51, "onset_of_direct_absorption_at_10_per_μm_eV": 2.92, "direct_absorption_at_589_nm_per_μm": 0, "efficiency_of_an_ideal_solar_cell_0.5_μm_thick_by_direct_absorption_percent": 5.7}, "ground_state": {"method": "r²SCAN+rVV10", "program": "dft", "energy_above_hull_meV_per_atom": 2, "magnetic_order": "none"}, "notes_on_the_results": {"notes": ["Every transition is moved up by 0.35 eV, which makes the least direct gap 2.63 eV, as in HSE06. The band gap in HSE06 is 2.30 eV, and without phonons nothing is absorbed between the two.", "The transition across r²SCAN+rVV10's least direct gap, at a point near k = (0, 0.87, 0), is forbidden or nearly so: its Kane energy 2|p|²/m is under 0.01 eV. The first transition at that point whose mean Kane energy is 1 eV or more lies 0.29 eV higher.", "Some polarisation reaches 1 per μm at 2.80 eV, and at 2.88 eV all of them do, a spread of 0.08 eV. The first polarisation lies along a and the last perpendicular to the ab plane, 88° apart.", "Up to 10 eV, the mean ε₂, smoothed by 0.1 eV, has peaks of 8.1 at 3.3 eV and 9.0 at 5.5 eV.", "The mean index rises by 0.3023 from 656 to 486 nm, for an Abbe number of 5.5, which doesn't count, since the crystal absorbs at or near those wavelengths.", "Sunlight (AM1.5G) offers 9.0 mA/cm² above the band gap of 2.30 eV, of which a film 500 nm thick on a mirror, with no reflection at its front, absorbs 3.1 by direct transitions. With only the radiative loss of a perfect absorber with that gap, a film's efficiency would be 5.7%. With so indirect a gap a real film also absorbs with a phonon's help, as silicon does, and could be far more efficient.", "Spin–orbit coupling, which is left out, narrows the least direct gap by 0.14 eV, and may move the onsets by as much."]}, "run_times": {"this_property": ["HSE06 single point with band energies (12 atoms, 3×3×3 k-mesh, bands at 7 k-points): 20 s on 32 vCPUs (AMD EPYC).", "r²SCAN+rVV10 single point with independent-particle optics, 2 runs (12 atoms, 36 k-points): 97 s (1 k-point for the optics, 62 empty bands) and 26 min (115 empty bands, k·p interpolation between the k-points) on 4 vCPUs (Intel Xeon).", "Together these used 2.0 vCPU-hours."]}}